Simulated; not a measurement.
{"formula": "NaCu3V4O12", "space_group": "Im-3", "property": "magnetocrystalline anisotropy and orbital moments", "method": {"name": "r²SCAN with spin–orbit coupling, by second variation with a local stand-in for r²SCAN's exchange–correlation kernel in the spins' response", "program": "dft", "known_error": "On 20 ferromagnetic metals in our tests, given their measured structures and orders, it had the measured easy direction for 15 and the anisotropy constant within a factor of two for 10, but another order can reverse its sign."}, "notes": ["The finest k-mesh has 216 points, with 110 empty bands and a smearing of 0.1 eV.", "In the calculated order, spins are opposed in all of the Cu–V pairs at 3.13 Å and in none of the Cu–Cu pairs at 3.61 Å. The real crystal's pattern can be another.", "The remaining notes are on the crystal's structure and ground state.", "r²SCAN binds monovalent Cu in oxides too weakly against divalent Cu and the metal, by about 0.1 eV for each Cu atom in our test against measurement. So it makes Cu₂O unstable against CuO and Cu, though the real one is stable.", "Without a U, r²SCAN can turn an insulating oxide or halide with moments into a metal.", "r²SCAN can give a metal moments that are too large, or that the real one lacks, and can choose the wrong order."], "structure": {"cell": {"a": 7.222}, "sites": [["Na", "2a", 0, 0, 0], ["Cu", "6b", 0, 0.5, 0.5], ["V", "8c", 0.25, 0.25, 0.25], ["O", "24g", 0, 0.186, 0.3028]], "relaxed_in": "r²SCAN", "starting_structure": "a calculated one from the Materials Cloud three-dimensional crystals database, as copied in the data set Massive Atomic Diversity"}, "values": {"anisotropy_constant_MJ_per_m3": null}, "ground_state": {"method": "r²SCAN", "program": "dft", "energy_above_hull_meV_per_atom": 33, "magnetic_order": "ferrimagnetic"}, "notes_on_the_results": {"notes": ["None of the figures below is given as a value, since it is an oxide or a halide that comes out as a metal, which is often false and then spoils the anisotropy.", "Spin–orbit coupling is added to the collinear state by second variation. In r²SCAN the spin moments within atomic spheres are Cu 0.47, V −0.50, O 0.09 μB.", "Orbital moments within atomic spheres, in second variation, with the spins along a, and positive where parallel to the atom's spin: Cu 0.034; V −0.015 μB."]}, "run_times": {"this_property": ["r²SCAN single point with force-theorem magnetic anisotropy (20 atoms, 6×6×6 k-mesh, spin-polarised): 38 s on 16 vCPUs (AMD EPYC)."]}}